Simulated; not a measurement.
{"formula": "RhSnS", "space_group": "P2_1/c", "property": "point defect", "of": {"defect": "Sn vacancy"}, "method": {"name": "HSE06 supercell at one k-point, with the atoms held where r²SCAN left them after a search in PBEsol, and corrected for its size", "program": "VASP 6.6.1, with our DFT code for the band gap and the permittivities, our DFT code for the step to the valence-band top, and pydefect 0.10.1 for the correction", "known_error": "This sort of defect wasn't checked systematically, but donors' levels deeper than 0.1 eV were 0.3 eV from measured ones on average, and anion vacancies' 0.5 eV. Any check of this hybrid's levels against measurement, here or in the notes, used r²SCAN's step from the supercell's highest filled level to the valence-band top. None was repeated with the hybrid's own step, which is used here. That step is calculated in our DFT code, and is taken to be the same in VASP."}, "notes": ["Charges from +4 to −4 were calculated, in a supercell of 72 atoms whose images lie 11.7 Å apart. There, at one mean-value k-point, away from Γ, VASP relaxed 29 defect structures with PBEsol, and then, with r²SCAN, the best at each charge that the defect held. A relaxation stops, often at its first step in the second functional, once it is predicted to gain under 4 meV more in the first or 8 meV in the second, and that gain is counted. One that runs out of steps may have up to 50 meV left. The size correction (after Kumagai and Oba) uses a static permittivity of 30 to 41 by axis.", "Each charge's spin was chosen at a k-point that splits degenerate levels, and in PBEsol unless another came close there, so a higher one may be the true one."], "caution": "Some of these results are doubtful; see the notes after them.", "values": {"host_band_gap_eV": 0.55, "stable_charges": [0, -1], "further_charges_may_be_stable": true, "transition_levels": [{"charges": "0/-1", "above_valence_band_eV": 0.13, "below_conduction_band_eV": 0.42}]}, "structure": {"cell": {"a": 6.234, "b": 6.208, "c": 6.264, "beta": 111.93}, "sites": [["Rh", "4e", 0.2024, 0.0128, 0.1945], ["Sn", "4e", 0.3516, 0.6319, 0.1272], ["S", "4e", 0.1499, 0.1313, 0.8186]], "relaxed_in": "r²SCAN", "starting_structure": "a calculated one from the Alexandria database"}, "ground_state": {"method": "r²SCAN", "program": "our DFT code", "energy_above_hull_meV_per_atom": 0, "magnetic_order": "none"}, "notes_on_the_results": {"notes": ["VASP then ran HSE06 on six of the defect's structures and on the perfect cell, with the atoms held. Those are the states that were stable in r²SCAN or might become so, and the hybrid hasn't tested any other charge. The valence-band top is the perfect cell's highest level, moved by HSE06's own step from its k-point to the true top, and the gap of 0.6 eV is HSE06's by our DFT code. These values leave out spin–orbit coupling, which hardly changes the ground state's gap. The step from the perfect cell's highest filled level to the valence-band top is 0.40 eV, by two HSE06 runs in our DFT code on r²SCAN's structures: the perfect supercell at its one k-point, and the crystal's own cell on a k-mesh. Having only one k-point shifts that level, usually downwards through the exact exchange, and counting the step from it cancels that error.", "A charge of −2 or −3 isn't counted, since its last carriers may belong to the host, and stay near the defect only in so small a cell. But it may be a real state of the defect.", "As the Fermi level rises through the gap, the defect's charge seems to go from 0 to −1, then −2, then −3. (0/−1) lies 0.13 eV above the valence-band top and 0.42 eV below the conduction-band bottom. (−1/−2) isn't settled, and came out 0.30 eV above the valence-band top and 0.25 eV below the conduction-band bottom. (−2/−3) isn't settled, and came out 0.44 eV above the valence-band top and 0.12 eV below the conduction-band bottom.", "Counting from the valence-band top, the study from r²SCAN's energies, in the same gap, has (0/−1) at 0.23 eV.", "At a charge of 0, with two unpaired electrons and 53% of the atoms' spin on two Rh, its nearest S (at first 2.61 Å away) moves about 0.15 Å inwards, and its 3 nearest Rh (at first 2.63 to 2.68 Å away) move about 0.1 Å outwards. At a charge of −1, with one unpaired electron and 41% of the atoms' spin on one Rh, its nearest S (at first 2.61 Å away) moves about 0.15 Å inwards, and its 3 nearest Rh (at first 2.63 to 2.68 Å away) move about 0.1 Å outwards. At a charge of −2, its nearest S (at first 2.61 Å away) moves about 0.15 Å inwards, and its 3 nearest Rh (at first 2.63 to 2.68 Å away) move about 0.1 Å outwards. At a charge of −3, with one unpaired electron and 65% of the atoms' spin on one Rh, its nearest S (at first 2.61 Å away) moves about 0.1 Å inwards, and its 3 nearest Rh (at first 2.63 to 2.68 Å away) move about 0.1 Å outwards.", "That near the conduction-band bottom, and at so high a charge, (−1/−2) and (−2/−3) may not lie in the gap at all, given the error of the correction for the cell's size.", "Separate calculations, on this crystal or similar ones, suggest that, at a charge of +3 or +2, the vacancy may have a lower structure than this search found, in which an atom of another element has left its own site for the empty one. So the values that this is estimated to change most aren't given, and others may be off by some tenths of an eV. The other values and notes are for the structures that were found, which may persist behind a barrier that wasn't calculated.", "The remaining notes are on the crystal's structure and ground state.", "In r²SCAN, a gap as narrow as this crystal's is often half the real one, or less."]}, "run_times": {"this_property": ["Our DFT code, r²SCAN single point (12 atoms, 40 k-points): 14 s on 4 vCPUs (Intel Xeon Platinum 8175M).", "Our DFT code, HSE06 single point with band energies, 2 runs (12 atoms, 72 k-points): 3.5 min (bands at 5 k-points) and 3.7 min (bands at 7 k-points) on 16 vCPUs.", "Our DFT code, HSE06 single point (12 atoms, 72 k-points): 1.9 min on 16 vCPUs (AMD EPYC).", "Our DFT code, r²SCAN single point with band energies (12 atoms, 90 k-points, bands at 4 k-points): 6 s on 16 vCPUs (AMD EPYC).", "Our DFT code, r²SCAN DFPT Γ-point phonons, permittivity and Born charges with their ground state (12 atoms, 180 k-points, 8×8×8 k-mesh for the density and further k-points of its own for the field's response): 4.0 min on 16 vCPUs (AMD EPYC).", "pydefect, finite-size charge corrections, 40 runs: 2 to 3 s each on 4 vCPUs (AMD EPYC), summing to 94 s.", "Our DFT code, HSE06 single point of the perfect supercell for the step to the valence-band top (72 atoms, 1 k-point): 2.3 min on 16 vCPUs (Intel Xeon).", "Our DFT code, HSE06 single point with band edges for the step to the valence-band top (12 atoms, 100 k-points): 2.8 min on 16 vCPUs (Intel Xeon).", "Its runs, timed or not, include those on the perfect crystal, and the semilocal search for the defect's structures."]}}